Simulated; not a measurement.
{"formula": "BaSrCoO4", "space_group": "P2_1/m", "property": "magnetic ordering temperature, exchange couplings and magnons", "method": {"name": "r²SCAN+U (U = 2.3 eV on Co) fit to collinear orders' energies, with a classical Monte Carlo", "program": "The DFT code and UppASD 6.0.2", "known_error": "On oxides and fluorides with a U it was mostly too low, and came within a quarter of the measured ordering temperature for 7 of 9 in our first test but only 1 of 11 in a second, where it gave 0.1 to 2 times the measured one, and it was far too high for a ferromagnetic iodide."}, "notes": ["These values belong to the calculated collinear order, which may well not be the real one, and another order would have others.", "The couplings are from the energies of collinear orders, with the relaxed crystal held. 21 runs were made, in cells of up to 28 atoms. The k-meshes have 24 to 40 points.", "The model leaves out anisotropy, which can hold a collinear order against a small gain.", "The Curie–Weiss temperature is much rougher than an ordering temperature, and can have the wrong sign where couplings compete.", "A coupling's neighbours are the number of such pairs that an atom of its first site has, on average.", "With the same couplings, quantum spins S would have mean-field and Curie–Weiss temperatures (S + 1)/S times as large as these classical ones.", "With a U the couplings and magnons may still be too strong. Classical spins order too low, which can hide that in the temperature.", "The remaining notes are on the crystal's structure and ground state.", "In our tests on oxides, the gap in r²SCAN with a U missed measured ones by 0.5 eV on average, and was about as often too wide as too narrow.", "r²SCAN+U can choose the wrong magnetic order, or give one to a crystal that really has none."], "caution": "Some of these results are doubtful; see the notes after them.", "structure": {"cell": {"a": 5.803, "b": 5.835, "c": 7.318, "beta": 108.9}, "sites": [["Ba", "2e", 0.2086, 0.25, 0.428], ["Sr", "2e", 0.2988, 0.25, 0.961], ["Co", "2e", 0.7378, 0.25, 0.8078], ["O", "2e", 0.9116, 0.25, 0.0573], ["O", "2e", 0.9333, 0.25, 0.6614], ["O", "4f", 0.4695, 0.5119, 0.2428]], "relaxed_in": "r²SCAN+U (U = 2.3 eV on Co)", "starting_structure": "a calculated one from the Alexandria database"}, "values": {"neel_temperature_K": null, "mean_field_temperature_K": null, "curie_weiss_temperature_K": -45, "model_keeps_the_order": false, "magnon_bandwidth_meV": null, "mean_spins_with_what_they_induce_μB": {"Co": 5.0}, "chief_couplings": [{"pair": "Co–Co", "distance_Å": 4.49, "neighbours": 2, "spins": "half opposed", "J_meV": 2.27}, {"pair": "Co–Co", "distance_Å": 5.33, "neighbours": 2, "spins": "half opposed", "J_meV": -0.02}, {"pair": "Co–Co", "distance_Å": 5.39, "neighbours": 2, "spins": "half opposed", "J_meV": -1.87}, {"pair": "Co–Co", "distance_Å": 5.8, "neighbours": 2, "spins": "opposed", "J_meV": -0.68}, {"pair": "Co–Co", "distance_Å": 5.83, "neighbours": 2, "spins": "opposed", "J_meV": -4.43}, {"pair": "Co–Co", "distance_Å": 6.85, "neighbours": 2, "spins": "half opposed", "J_meV": -0.62}, {"pair": "Co–Co", "distance_Å": 7.32, "neighbours": 2, "spins": "parallel", "J_meV": -0.09}, {"pair": "Co–Co", "distance_Å": 7.73, "neighbours": 2, "spins": "opposed", "J_meV": -0.34}]}, "ground_state": {"method": "r²SCAN+U", "program": "dft", "energy_above_hull_meV_per_atom": 50, "magnetic_order": "antiferromagnetic"}, "notes_on_the_results": {"notes": ["They are fitted to E = −Σ J e·e over pairs of unit vectors, so a positive J favours parallel spins. There are 9 couplings, out to 8.2 Å, which take in those of longer bonds. Of the couplings, 1 is too small to tell from none, and taken as none. The fit misses the energies by 0.03 meV per spin, where those energies span 14 meV per spin.", "All of one atom's couplings add up to: Co +10.7 meV. In such a sum each counts as positive where it favours this order. In the model, parallel spins lie 11 meV per spin above this order, with the structure held.", "Cooled in UppASD, the model ends in a spiral or canted state, 0.34 meV per spin below this order. That gain is 6.0% of the cooled state's energy. In that state the Co–Co pairs at 4.49 Å that are opposed in this order have a mean cosine of +0.45, and the Co–Co pairs at 4.49 Å that are parallel in this order have a mean cosine of −0.12.", "In a classical Monte Carlo (UppASD) the cooled state orders at 18 K, against 44 K in mean field. Since that state isn't the collinear order that was calculated, neither of its temperatures is given as a value."]}, "run_times": {"this_property": ["r²SCAN+U single point, 19 runs (28 atoms, 24 k-points, spin-polarised): 10 to 38 s each on 16 vCPUs (AMD EPYC), summing to 5.3 min.", "r²SCAN+U single point, 2 runs (14 atoms, 40 k-points, spin-polarised): 17 to 25 s each on 4 vCPUs (AMD EPYC).", "UppASD, classical Heisenberg Monte Carlo temperature scan with the model's ground state (4 spins and 32 couplings per cell, supercells of some thousands of spins): 92 s on 16 vCPUs (AMD EPYC).", "Together these used 1.9 vCPU-hours."]}}